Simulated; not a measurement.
{"formula": "NaU3O5S3", "space_group": "P-62m", "property": "orbital make-up of the electronic states", "method": {"name": "r²SCAN, with Löwdin's projections of the states", "program": "our DFT code", "known_error": "In our tests on 61 crystals, our DFT code and VASP agreed within 0.05 eV on a centre and 1 point on a share nine times in ten, but another choice of orbitals often changes a share by 10 to 60% of itself, and typically moves a centre by 0.1 eV, or by 0.3 for an early metal's d and 0.7 for a metal's p."}, "notes": ["Our DFT code projects the states on free atoms' orbitals, made orthogonal by Löwdin's method, and our own script averages over energy, so counts and shares are approximate.", "A shell's centre is the mean energy of the middle 80% of its filled states, over all its element's atoms, and its marks are the means around their 10% and 90% points. Its count includes its share of the bonds, so a formally empty shell has one too.", "What a shell has below the lowest energy that is counted, as in the 2s bands of N, O and F, is left out, so its count can be short.", "Energies are from the valence-band top, and states are counted down to −12 eV. A shell may have gaps between its marks, so its centre is a mean and needn't be a level. Weight in a distant band can pull a mark far out, and the centre too.", "In reality the 5f states of U are much changed by spin–orbit coupling and by correlation, which are left out, so their figures are only a rough guide.", "The shares of the highest filled and the lowest empty state are means over any states that are degenerate with them. Those within 0.3 eV can differ, since a flatter band nearby can outweigh that state.", "The rest of the states lies in shells that aren't named, such as most elements' outer s, or in no orbital, as between the atoms. Most metals' empty p shells aren't projected on, so their neighbours' counts and shares take in part of that weight.", "The d shell of U is wide enough to take in part of the neighbours' states, so its weight in the filled states can be too high.", "The remaining notes are on the crystal's structure and ground state.", "A partly filled 5f shell has several states in r²SCAN, and a calculation can end in one that is up to 0.1 eV per atom above the lowest, with another gap and another ranking of the magnetic orders.", "The ground state's moments on uranium are the spins alone, without the orbital moments that spin–orbit coupling brings. The real moments on uranium, and their order, may be quite different, or they may vanish.", "r²SCAN puts the filled 5f levels of uranium too high and the empty ones too low, so the real gap may be much wider than r²SCAN's, as it was by 1.5 to 2 eV in our tests of three dioxides.", "The ground state's two gaps alone don't show whether spin–orbit coupling has inverted the bands.", "With spin–orbit coupling a gap in r²SCAN is usually too narrow, unless the bands are inverted, so it needn't be nearer the real one than the gap without.", "r²SCAN can choose the wrong magnetic order, or give one to a crystal that really has none."], "values": {"filled_shells": {"U 6d": {"electrons_per_atom": 1.8, "centre_eV": -4.28, "lower_mark_eV": -7.3, "upper_mark_eV": -2.3}, "U 5f": {"electrons_per_atom": 2.6, "centre_eV": -1.84, "lower_mark_eV": -4.1, "upper_mark_eV": -0.1}, "O 2p": {"electrons_per_atom": 4.5, "centre_eV": -3.83, "lower_mark_eV": -5.2, "upper_mark_eV": -2.4}, "S 3p": {"electrons_per_atom": 4.5, "centre_eV": -2.26, "lower_mark_eV": -4.2, "upper_mark_eV": -1.1}}, "shares_within_0.3_eV_of_the_valence_band_top_percent": {"U 5f": 92, "S 3p": 5, "O 2p": 2, "U 6d": 1, "the rest": 1}, "shares_within_0.3_eV_of_the_conduction_band_bottom_percent": {"U 5f": 89, "S 3p": 4, "U 6d": 3, "O 2p": 2, "the rest": 2}, "shares_of_the_highest_filled_state_percent": {"U 5f": 88, "S 3p": 7, "O 2p": 3, "U 6d": 1, "the rest": 1}, "shares_of_the_lowest_empty_state_percent": {"U 5f": 91, "S 3p": 3, "U 6d": 3, "O 2p": 2, "the rest": 1}}, "structure": {"cell": {"a": 7.667, "c": 4.15}, "sites": [["Na", "1a", 0, 0, 0], ["U", "3g", 0.4234, 0, 0.5], ["O", "2d", "1/3", "2/3", 0.5], ["O", "3f", 0.4122, 0, 0], ["S", "3g", 0.7619, 0, 0.5]], "relaxed_in": "r²SCAN", "starting_structure": "a calculated one, made by putting other elements into a structure from the Materials Project or the Crystallography Open Database and relaxing it with the learned potential PET-OMat"}, "ground_state": {"method": "r²SCAN", "program": "our DFT code", "energy_above_hull_meV_per_atom": 11, "magnetic_order": "antiferromagnetic"}, "run_times": {"this_property": ["Our DFT code, r²SCAN single point with density of states (24 atoms, 100 k-points, 567-point k-mesh for the density of states, spin-polarised): 3.1 min on 16 vCPUs (Intel Xeon)."]}}